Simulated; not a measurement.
{"property": "formation energy and charge levels of a defect in a 2D semiconductor or insulator", "host": "monolayer MoSe₂ (2H)", "formula": "MoSe2", "defect": "S on a site of Se beside a vacancy on a site of Se across the layer", "symbol": "S_Se–v_Se(across)", "series": ["Atoms on a site of Se, beside a vacancy on a site of Se across the layer, in monolayer MoSe₂, with what is put in changing", "Monolayers with S on the site of an anion beside a vacancy on the site of an anion across the layer, with the host changing"], "method": "Plane-wave PAW DFT in our DFT code, on a free-standing monolayer that repeats only in its plane, with no symmetry and no vibrations. r²SCAN+rVV10 made 74 rough relaxations in a cell of 48 sites at one k-point, from different sites, remade bonds, random moves and net spins, and from the lowest neutral shapes among 120 relaxations in a learned potential. The search had no starts from the learned potential PET-MAD. In 3,051 other cases its starts gave a neutral form over 0.1 eV (4% of a typical gap) below the other first starts' in 1.0%, and such a form of another defect in 2.4%. That test covered only neutral states. r²SCAN+rVV10 relaxed the lowest few at each charge in the main cell of 108 sites at Γ, and HSE06, which has no dispersion here, relaxed the lowest few of those, and each charge's shape at the next. r²SCAN+rVV10 also tried HSE06's lowest. rev-vdW-DF2 relaxed only r²SCAN+rVV10's lowest, or failing that HSE06's. Each of these three functionals has its own lattice, which is held. Forces were brought under 0.025 eV/Å. The charges from −2 to +2 were tried. The screened hybrid is a single point on HSE06's structure. It is r²SCAN with a share of exact exchange that follows the sheet's calculated screening, from 6% at short range to 100% at long range. Spin–orbit coupling is only in the values that name it, which are single points with any moment along the normal. Each listed charge's lowest state in the main cell was tested by our DFT code's search for lower electronic states. A charged cell is corrected to a lone defect by our own form of the dielectric-slab correction (after Komsa and others, Phys. Rev. X 4, 031044), with r²SCAN+rVV10's static polarisabilities and the far atoms' potentials.", "lab_check_and_known_error": "This kind missed its lab check for levels, sites and ionisation energies, and passed it for the type of doping. The levels were measured by tunnelling in Mo and W dichalcogenides on substrates, while these sheets are free, and are themselves uncertain by 0.1 to 0.35 eV. With spin–orbit shifts added, HSE06's one-electron levels missed 21 measured depths by 0.30 eV on average (14% of the gap, against a mark of 10%), mostly by being shallower, and ordered 87% of clearly different pairs rightly. Its charge transition levels missed 12 by 0.29 eV (15%), the screened hybrid's by 0.27 (14%), and both ordered only 55% rightly. HSE06 had the measured type of doping in 24 of 26 cases, and the site, shape or spin in 10 of 14, some of them measured on thicker crystals, and two hosts' ionisation energies missed by 3% on average. Before doubtful measurements were set aside those were 25 of 29, 10 of 15 and, for three hosts, 6%. No formation energy was checked against a measurement. In r²SCAN+rVV10, and mostly in Mo and W dichalcogenides, a cell about twice as large moved formation energies and levels by 0.02 eV on average (under 1% of the mean energy or gap), though a shallow carrier's can move by 0.2. In that functional VASP repeated 49 formation energies to 0.02 eV on average (0.7% of their mean size), and 99 levels to under 0.01 eV (0.3% of the gap). In 59 cases from across this kind, a search with three times the starts found an HSE06 state that was over 0.1 eV lower (4% of a typical gap) at 10 of 195 charges, by up to 0.85 eV, though at none in a Mo or W dichalcogenide.", "definitions": "A defect counts as named while its guests stay near their sites and no other atom leaves its own by most of a bond. Other defects of the same atoms, such as swaps, weren't searched in full. Charge transition levels are thermodynamic, between the lowest shapes and spins found at each charge, and include the weakly screened energy of charging a sheet in vacuum. Of the band gaps, only the screened hybrid's and G₀W₀'s have that energy too, so a level just beyond another method's edge (a negative depth) can be inside a free sheet's gap. The screened hybrid's depths can be a few tenths of an eV too large, as its gap is mostly wider than G₀W₀'s and lacks spin–orbit coupling. A substrate or a dielectric would narrow the gap, and make donors and acceptors shallower. A carrier spreads over the cell if its mean weight on the outer half of the atoms is over 60% of that on all. A charge that is only such a carrier isn't counted, and a method that doesn't hold a charge has no value for its levels. A defect that is positive at mid-gap acts as a donor, and one that is negative as an acceptor, while a neutral one may still be a deep trap. There two charges are given where a level lies within 0.1 eV, and a neutral defect's spread carrier counts as given up. The screening length is 2π times the in-plane polarisability. One-electron levels are Kohn–Sham eigenvalues above that method's valence band, aligned by the far atoms with no charge correction. They're among the ten bands on either side of the last filled one, less those that spread over the cell. Without spin or spin–orbit coupling each holds two electrons. HSE06's solid reservoirs have r²SCAN+rVV10's cells, which are scaled to its own minimum unless they hold layers, chains or molecules. In a limit that is rich in one of the host's elements, the monolayer sets the other's, and no further compound is considered. A method in which the monolayer is unstable against its elements has no such limits. Heights count from the bent sheet, and nearest atoms are in Å from the defect's middle, with z along the normal. Moments are Hirshfeld's. A small v is a vacancy.", "notes": ["S_Se–v_Se(across)(-1) has opposed moments in HSE06, which favours them, so it may be a broken-symmetry stand-in for the true spin state. Its largest moment is 0.7 μB there, and 0.6 in r²SCAN+rVV10.", "At the charge +2, HSE06 didn't hold a further hole at the defect.", "In HSE06 the level to the charge -2 lies well inside the conduction band, and isn't listed."], "host_values": {"lattice_constants_Å": {"HSE06": [3.281], "r²SCAN+rVV10": [3.304], "rev-vdW-DF2": [3.304]}, "bonds_in_HSE06_Å": {"Mo–Se": [2.51]}, "band_gap_eV": {"HSE06": 1.98, "screened hybrid": 2.44, "r²SCAN+rVV10": 1.57, "rev-vdW-DF2": 1.49, "r²SCAN+rVV10 with spin–orbit coupling": 1.46, "G₀W₀ from r²SCAN, on HSE06's structure": 2.18}, "valence_band_from_the_vacuum_eV": {"HSE06": -5.72, "screened hybrid": -5.99, "r²SCAN+rVV10": -5.58, "rev-vdW-DF2": -5.53, "r²SCAN+rVV10 with spin–orbit coupling": -5.48}, "static_screening_length_in_r²SCAN+rVV10_Å": 49.5, "carriers_trapped_by_the_perfect_sheet": {"about": "In the same cells and methods, the sheet with no defect was searched for a pair of holes or of electrons that traps itself, from joined atoms and broken bonds, and in HSE06 for a single carrier, from a few distortions. A positive depth means that they are lower trapped than in the band, and a negative one that the state is metastable. No barrier to trapping was calculated, and none of this was checked against a measurement.", "states": [{"carriers": "an electron", "structure_in_HSE06": "No bond is made or broken. The largest moment is 0.53 μB, on Mo.", "transition": "(0/-1)", "below_the_conduction_band_eV": {"HSE06": -0.29, "screened hybrid": -0.07}}]}, "formation_energy_eV_per_formula_unit": {"HSE06": -2.31, "r²SCAN+rVV10": -2.05, "rev-vdW-DF2": -1.85}}, "formation_energy_when_neutral_eV": {"from α-S and solid Se (P3_121)": {"HSE06": 2.46, "r²SCAN+rVV10": 2.41, "rev-vdW-DF2": 2.16}, "on the two limits": "They are lower bounds, since a guest's own compounds with the host's elements may form first, which can raise them by several eV.", "Mo-rich, with S from α-S": {"HSE06": 0.15, "r²SCAN+rVV10": 0.36, "rev-vdW-DF2": 0.31}, "Se-rich, with S from α-S": {"HSE06": 2.46, "r²SCAN+rVV10": 2.41, "rev-vdW-DF2": 2.16}}, "energy_to_part_it_into_its_two_neutral_defects_eV": {"HSE06": 0.11, "r²SCAN+rVV10": 0.1, "rev-vdW-DF2": 0.09}, "charge_with_the_Fermi_level_at_mid_gap": {"HSE06": "0", "screened hybrid": "0", "r²SCAN+rVV10": "0", "rev-vdW-DF2": "0"}, "charges_stable_within_the_gap": {"HSE06": [0, -1], "screened hybrid": [0, -1]}, "charge_transition_levels": [{"transition": "(+1/0)", "from_the_vacuum_eV": {"HSE06": -5.98, "screened hybrid": -6.0, "r²SCAN+rVV10": -5.96}, "above_the_valence_band_eV": {"HSE06": -0.26, "screened hybrid": -0.01, "r²SCAN+rVV10": -0.38}, "below_the_conduction_band_eV": {"HSE06": 2.24, "screened hybrid": 2.45, "r²SCAN+rVV10": 1.95}}, {"transition": "(0/-1)", "from_the_vacuum_eV": {"HSE06": -4.26, "screened hybrid": -4.24, "r²SCAN+rVV10": -4.25, "rev-vdW-DF2": -4.17, "r²SCAN+rVV10 with spin–orbit coupling": -4.24}, "above_the_valence_band_eV": {"HSE06": 1.46, "screened hybrid": 1.75, "r²SCAN+rVV10": 1.33, "rev-vdW-DF2": 1.36, "r²SCAN+rVV10 with spin–orbit coupling": 1.24}, "below_the_conduction_band_eV": {"HSE06": 0.52, "screened hybrid": 0.69, "r²SCAN+rVV10": 0.24, "rev-vdW-DF2": 0.13, "r²SCAN+rVV10 with spin–orbit coupling": 0.22}}], "agreement_of_the_methods": "HSE06, r²SCAN+rVV10 and rev-vdW-DF2 agree on the sign of the formation energy from the elements, and span 0.30 eV, or 12% of the largest. HSE06, screened hybrid, r²SCAN+rVV10 and rev-vdW-DF2 agree on its charge at mid-gap. From the vacuum, the 3 functionals' (+1/0) levels span 0.04 eV, or 2% of HSE06's gap. From the vacuum, the 4 functionals' (0/-1) levels span 0.09 eV, or 5% of HSE06's gap.", "states": [{"charge": 1, "method": "HSE06", "net_spin_μB": 1, "structure": "One S lies 0.21 Å inwards from a site of Se, with 3 Mo at 2.34 Å. A site of Se is empty, and around it Mo–Mo is 3.24 Å, against 3.28 Å in the perfect sheet. The two sites are 3.30 Å apart, one above the other.", "largest_moments_μB": ["Mo 0.28", "Mo 0.28", "Mo 0.27", "S 0.09"], "Bader_charges_e": ["S -0.78"], "one_electron_levels_in_the_gap_eV": {"HSE06": ["1.15 (×2): up, empty, 71% on Mo, 29% on Se", "0.46: down, empty, 67% on Mo, 23% on Se, 10% on S", "1.49 (×2): down, empty, 72% on Mo, 27% on Se"]}, "charge_correction_eV": 0.71, "nearest_atoms": ["S 0.00 0.00 1.48", "Mo 0.00 -1.87 0.07", "Mo -1.62 0.94 0.07", "Mo 1.62 0.94 0.07", "Se 1.60 -2.79 -1.62", "Se 1.61 2.78 -1.62", "Se -3.21 0.01 -1.62", "Se -1.60 -2.79 -1.62", "Se -1.61 2.78 -1.62", "Se 3.21 0.01 -1.62", "Se 1.66 2.82 1.70", "Se -1.66 2.82 1.70", "Se 1.61 -2.85 1.70", "Se 3.27 0.03 1.70", "Se -3.27 0.03 1.70", "Se -1.61 -2.85 1.70"]}, {"charge": 0, "method": "HSE06", "net_spin_μB": 0, "structure": "One S lies 0.07 Å inwards from a site of Se, with 3 Mo at 2.35 Å. A site of Se is empty, and around it Mo–Mo is 3.07 Å, against 3.28 Å in the perfect sheet. The two sites are 3.30 Å apart, one above the other.", "Bader_charges_e": ["S -0.75"], "one_electron_levels_in_the_gap_eV": {"HSE06": ["1.62 (×2): empty, 72% on Mo, 27% on Se"], "r²SCAN+rVV10 with spin–orbit coupling": ["1.07 (×2): empty", "1.11 (×2): empty"]}, "nearest_atoms": ["S 0.00 0.00 1.63", "Mo 0.00 -1.77 0.09", "Mo 1.54 0.89 0.09", "Mo -1.54 0.89 0.09", "Se 1.58 2.74 -1.60", "Se -3.17 0.00 -1.60", "Se 1.59 -2.74 -1.60", "Se -1.58 -2.74 -1.60", "Se -1.58 2.74 -1.60", "Se 3.17 0.00 -1.60", "Se 1.64 2.80 1.70", "Se 1.60 -2.82 1.70", "Se -3.24 0.02 1.70", "Se -1.60 -2.82 1.70", "Se -1.64 2.80 1.70", "Se 3.24 0.02 1.70"]}, {"charge": -1, "method": "HSE06", "net_spin_μB": 1, "structure": "One S lies 0.08 Å inwards from a site of Se, with 3 Mo at 2.36 Å. A site of Se is empty, and around it Mo–Mo is 3.09 (×2) and 3.23 Å, against 3.28 Å in the perfect sheet. The two sites are 3.30 Å apart, one above the other.", "largest_moments_μB": ["Mo 0.68", "Mo 0.68", "Mo -0.36", "Mo -0.13"], "Bader_charges_e": ["S -0.79"], "one_electron_levels_in_the_gap_eV": {"HSE06": ["0.69: up, filled, 70% on Mo, 29% on Se", "1.95: up, empty, 77% on Mo, 22% on Se", "0.11: down, filled, 70% on Mo, 26% on Se", "1.94: down, empty, 77% on Mo, 22% on Se"], "r²SCAN+rVV10 with spin–orbit coupling": ["0.07: filled", "0.78: filled", "1.41: empty", "1.44: empty"]}, "charge_correction_eV": 0.73, "nearest_atoms": ["S 0.00 0.01 1.63", "Mo 0.00 -1.77 0.09", "Mo -1.61 0.86 0.13", "Mo 1.61 0.86 0.13", "Se 1.59 -2.74 -1.60", "Se -1.59 -2.74 -1.60", "Se -1.60 2.72 -1.57", "Se 1.60 2.72 -1.57", "Se 3.19 -0.02 -1.60", "Se -3.19 -0.02 -1.60", "Se 1.61 -2.82 1.70", "Se -1.61 -2.82 1.70", "Se 1.64 2.82 1.72", "Se -1.64 2.82 1.72", "Se 3.29 -0.01 1.74", "Se -3.29 -0.01 1.74"]}], "run_times": ["r²SCAN+rVV10 single point in our DFT code (48 atoms): 16 s on 4 vCPUs (AMD EPYC).", "r²SCAN+rVV10 rough relaxations of the search, up to eight in turn, in our DFT code, 20 runs (47 atoms): 30 to 1,593 s each on 4 vCPUs (AMD EPYC 9755).", "relaxations with a learned potential, and not DFT (47 atoms): 3 s on one shared H100.", "r²SCAN+rVV10 single point in our DFT code, 6 runs (107 to 108 atoms): 37 to 208 s each on 16 vCPUs (AMD EPYC, AMD EPYC 9755).", "r²SCAN+rVV10 relaxation in our DFT code, 10 runs (107 atoms): 99 to 327 s each on 16 vCPUs (AMD EPYC 9755).", "HSE06 single point in our DFT code (108 atoms): 18 s on one H200.", "HSE06 relaxation in our DFT code, 9 runs (107 atoms): 12 to 51 s each on one H100.", "HSE06 search for a lower electronic state in our DFT code, 4 runs (107 atoms): 45 to 62 s each on one H100.", "r²SCAN+rVV10 search for a lower electronic state in our DFT code, 5 runs (107 atoms): 480 to 1,218 s each on 16 vCPUs (AMD EPYC 9755).", "screened hybrid single point in our DFT code (108 atoms): 23 s on one H200.", "screened hybrid single point with a search for a lower electronic state in our DFT code, 4 runs (107 atoms): 41 to 119 s each on one H100.", "rev-vdW-DF2 single point in our DFT code (108 atoms): 30 s on 16 vCPUs (AMD EPYC).", "rev-vdW-DF2 relaxation with a search for a lower electronic state in our DFT code, 4 runs (107 atoms): 123 to 405 s each on 16 vCPUs (AMD EPYC 9755).", "r²SCAN+rVV10 spin–orbit single point in our DFT code (108 atoms): 14 s on one H200.", "r²SCAN+rVV10 spin–orbit single point with a search for a lower electronic state in our DFT code, 4 runs (107 atoms): 22 to 76 s each on one H100."]}